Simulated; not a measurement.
{"formula": "BiS2", "space_group": "C2/m", "property": "point defect", "of": {"defect": "Se on S's site", "site": ["S", "4i", 0.4642, 0, 0.052]}, "method": {"name": "HSE06 supercell at one k-point, with the atoms held where r²SCAN+rVV10 left them after a search in PBEsol, and corrected for its size", "program": "VASP 6.6.1, with our DFT code for the band gap and the permittivities, and pydefect 0.10.1 for the correction", "known_error": "This sort of defect wasn't checked systematically, but donors' levels deeper than 0.1 eV were 0.3 eV from measured ones on average, and anion vacancies' 0.5 eV."}, "notes": ["Charges from +2 to −2 were calculated, in a supercell of 48 atoms whose images lie 10.0 Å apart. There, at one mean-value k-point, away from Γ, VASP relaxed 18 defect structures with PBEsol, and then, with r²SCAN+rVV10, the best at each charge that the defect held. A relaxation stops, often at its first step in the second functional, once it is predicted to gain under 4 meV more in the first or 8 meV in the second, and that gain is counted. One that runs out of steps may have up to 50 meV left. The size correction (after Kumagai and Oba) uses a static permittivity of 18 to 112 by axis. Of three sites it is on the one that is lowest at a charge of 0, by 0.02 and 0.05 eV in PBEsol. Its other charges were started only there, and on another site its levels may differ. Of the four sites that S has, only three were calculated.", "An electron that might trap itself beside it wasn't sought. Only the nearest neighbours are listed, so longer bonds may be left out.", "The remaining notes are on the crystal's structure and ground state.", "Without spin–orbit coupling, the gap in r²SCAN+rVV10 of a compound of Pb, Bi or Po can be far wider than the real one, as it is in PbTe and Bi₂Te₃.", "With spin–orbit coupling a gap in r²SCAN+rVV10 is usually too narrow, so it needn't be nearer the real one than the gap without."], "caution": "Some of these results are doubtful; see the notes after them.", "values": {"host_band_gap_eV": 1.69, "stable_charges": null, "transition_levels": [{"charges": "+2/0", "above_valence_band_eV": null, "below_conduction_band_eV": null}, {"charges": "0/-2", "above_valence_band_eV": null, "below_conduction_band_eV": null}]}, "structure": {"cell": {"a": 15.835, "b": 4.021, "c": 11.403, "beta": 127.46}, "sites": [["Bi", "4i", 0.1053, 0, 0.3844], ["Bi", "4i", 0.203, 0, 0.1047], ["S", "4i", 0.1565, 0, 0.8409], ["S", "4i", 0.2866, 0, 0.6509], ["S", "4i", 0.4229, 0, 0.4653], ["S", "4i", 0.4642, 0, 0.052]], "relaxed_in": "r²SCAN+rVV10", "starting_structure": "a calculated one from the Materials Project"}, "ground_state": {"method": "r²SCAN+rVV10", "program": "our DFT code", "energy_above_hull_meV_per_atom": 11, "magnetic_order": "none"}, "notes_on_the_results": {"notes": ["VASP then ran HSE06 on three of the defect's structures and on the perfect cell, with the atoms held. Those are the states that were stable in r²SCAN or might become so, and the hybrid hasn't tested any other charge. The valence-band top is the perfect cell's highest level, moved by r²SCAN's step from its k-point to the true top, and the gap of 1.7 eV is HSE06's by our DFT code. These values leave out spin–orbit coupling, which narrows the ground state's gap by 0.40 eV.", "As the Fermi level rises through the gap, the defect's charge seems to go from +2 to 0, then −2. (+2/0) isn't settled, and came out 0.25 eV above the valence-band top and 1.44 eV below the conduction-band bottom. It takes more than one electron at once, and there the charge +1 lies at most 0.25 eV higher (which is what a free hole adds to the charge of 0), so the size of any negative U isn't known. (0/−2) isn't settled: at a charge of −1, its hole might trap itself in so polar a crystal, and no distortion that would trap it was calculated. Whatever that state's energy, the charges 0 and −2 cross 1.47 eV above the valence-band top and 0.22 eV below the conduction-band bottom. The charge of 0 may not be stable at all, since the state at a charge of −1 may lie lower.", "Counting from the valence-band top, the study from r²SCAN+rVV10's energies, in the same gap, has (+2/0) at 0.17 eV; (0/−2) unsettled at 1.39 eV.", "At a charge of 0, it has 1 S at 2.23 Å, where S had 1 S at 2.08 Å. At a charge of −2, it has 4 Bi at 2.84 to 3.24 Å and 4 S at 3.11 to 3.45 Å, where S had 4 S at 2.08 to 3.47 Å and 2 Bi at 2.91 Å, and lies 0.6 Å off the site, and one S atom has moved 0.7 Å away from the defect's site. At a charge of +2, it has 2 S at 2.20 to 2.24 Å, where S had 1 S at 2.08 Å, and lies 0.3 Å off the site, and one S atom has moved 0.8 Å towards the defect's site.", "That near the valence-band top, and at so high a charge, (+2/0) may not lie in the gap at all, given the error of the correction for the cell's size."]}, "run_times": {"this_property": ["Our DFT code, r²SCAN single point, 2 runs (12 atoms): 6 s (40 k-points) and 11 s (135 k-points) on 4 vCPUs.", "Our DFT code, r²SCAN single point with band energies, 3 runs (12 atoms, 40 k-points): from 6 s (bands at 63 k-points) to 8 s (bands at 87 k-points) on 16 vCPUs (AMD EPYC), summing to 21 s.", "Our DFT code, r²SCAN single point with band energies, 2 runs (12 atoms): 9 s (81 k-points, bands at 4 k-points) and 11 s (40 k-points, bands at 26 k-points) on 4 vCPUs (AMD EPYC).", "Our DFT code, HSE06 single point with band energies (12 atoms, 81 k-points, bands at 8 k-points): 4.2 min on 16 vCPUs (AMD EPYC).", "Our DFT code, r²SCAN DFPT Γ-point phonons, permittivity and Born charges with their ground state (12 atoms, 60 k-points, further k-points of its own for the field's response): 75 s on 16 vCPUs (AMD EPYC).", "Our DFT code, r²SCAN DFPT Γ-point phonons with their ground state (12 atoms, 240 k-points): 70 s on 16 vCPUs (AMD EPYC).", "pydefect, finite-size charge corrections, 25 runs: 2 to 5 s each on 4 vCPUs, summing to 67 s.", "Its runs, timed or not, include those on the perfect crystal, and the semilocal search for the defect's structures."]}}